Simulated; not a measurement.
{"formula": "Sr2Ta2O7", "space_group": "Cmc2_1", "property": "point defect", "of": {"defect": "Sr vacancy", "site": ["Sr", "4a", 0, 0.0533, 0]}, "method": {"name": "r²SCAN supercell at one k-point, searched from several starting structures in PBEsol, corrected for its size, and set against HSE06's band edges", "program": "VASP 6.6.1, with our DFT code for the band edges and the permittivity, and pydefect 0.10.1 for the correction", "known_error": "This sort of defect wasn't checked systematically, but donors' levels deeper than 0.1 eV were 0.4 eV from measured ones on average, and anion vacancies' 0.6 eV; formation energies were 0.5 eV off for Schottky and Frenkel pairs, nearly all in halides, and a like calculation of neutral oxygen vacancies was 0.8 eV off."}, "notes": ["The band edges are HSE06's, by our DFT code, 4.5 eV apart. Aligned by the mean electrostatic potential, HSE06's valence-band top lies 0.72 eV below r²SCAN's, and its conduction-band bottom 0.26 eV above r²SCAN's, whose gap is 3.48 eV with the supercell's settings. These values leave out spin–orbit coupling, which narrows the ground state's gap by 0.04 eV. Unless it is said below, a deep level stays put while those edges move, so its depth changes by that edge's shift.", "At a charge of 0 or above, the vacancy's holes can bond the anions around it in many ways. So further starting structures brought those anions together, or moved one towards the empty site. The most promising new structures, if any, were also relaxed in r²SCAN, and count where it finds them clearly lower. A still lower one isn't ruled out.", "Only the nearest neighbours are listed, so longer bonds may be left out.", "The remaining notes are on the crystal's structure and ground state.", "In a wide-gap oxide of Ti, V, Nb, Ta, Mo or W, the gap in r²SCAN is typically 0 to 15% below the measured edge of absorption, by our tests."], "caution": "Some of these results are doubtful; see the notes after them.", "structure": {"cell": {"a": 3.959, "b": 27.291, "c": 5.7}, "sites": [["Sr", "4a", 0, 0.0533, 0], ["Sr", "4a", 0, 0.2133, 0.4838], ["Ta", "4a", 0, 0.3402, 0.4919], ["Ta", "4a", 0, 0.4449, 0.9975], ["O", "4a", 0, 0.0471, 0.501], ["O", "4a", 0, 0.1494, 0.998], ["O", "4a", 0, 0.292, 0.7234], ["O", "4a", 0, 0.2954, 0.2471], ["O", "4a", 0, 0.3985, 0.7513], ["O", "4a", 0, 0.403, 0.2668], ["O", "4a", 0, 0.4979, 0.7413]], "relaxed_in": "r²SCAN", "starting_structure": "a calculated one from the Materials Project"}, "values": {"stable_charges": null, "transition_levels": null, "formation_energy_with_fermi_level_at_valence_band_top_eV": null, "formation_energy_with_fermi_level_in_mid_gap_eV": null}, "ground_state": {"method": "r²SCAN", "program": "our DFT code", "energy_above_hull_meV_per_atom": 0, "magnetic_order": "none"}, "notes_on_the_results": {"notes": ["Charges from +2 to −2 were calculated, in a supercell of 88 atoms whose images lie 9.8 Å apart. There, at one mean-value k-point, away from Γ, VASP relaxed 52 defect structures with PBEsol, and then, with r²SCAN, the best at each charge that the defect held. A relaxation stops, often at its first step in the second functional, once it is predicted to gain under 4 meV more in the first or 8 meV in the second, and that gain is counted. One that runs out of steps may have up to 50 meV left. The size correction (after Kumagai and Oba) uses a static permittivity of 19 to 154 by axis. Of two sites it is on the one that is lowest at a charge of −2, by 1.37 eV in PBEsol. Its other charges were started only there, and on another site its levels may differ.", "The defect's levels aren't settled, since the perfect crystal itself gains by the distortion that the defect sets off.", "What follows is what came out all the same, and none of it is settled. Started from the distortion around one of the defect's states, the perfect supercell falls by 0.11 eV in PBEsol, and each state's energy may hold a gain of that kind. As the Fermi level rises through the gap, the defect's charge goes from +2 to −1, then −2. (+2/−1) lies 0.55 eV above the valence-band top and 3.91 eV below the conduction-band bottom. It takes more than one electron at once, but there the charge +1 lies 0.06 eV higher and 0 lies 0.03 eV higher, so near that a negative U isn't shown. (−1/−2) lies 0.66 eV above the valence-band top and 3.80 eV below the conduction-band bottom: its hole traps itself on a single O (one with 3 Sr and 2 Ta neighbours). That comes from the closed shell's own orbital, counted from the band edge, which avoids the self-interaction that spreads such a carrier. This level moves with that edge, so HSE06's shift is no part of its depth.", "At a charge of −2, its 12 nearest O (at first 2.62 to 2.90 Å away) move by up to 0.3 Å outwards and 0.1 Å inwards. At a charge of +2, one O atom nearby moves 1.2 Å, and then has 1 O at 1.53 Å, while one other O atom moves 1.1 Å, and 4 atoms have between them formed 2 O–O bonds of 1.52 Å. At a charge of −1 the defect has the trapped hole. 64% of its orbital is on one O, with 23% in all on two more O nearby. The first O's 2 bonds to Ta, of 2.04 Å, lengthen by 0.11 Å, and its 3 bonds to Sr, of 2.69 to 2.97 Å, lengthen by between 0.02 and 0.18 Å. Farther out, one O at 2.68 Å moves most, by 0.28 Å.", "At a charge of 0 it can rearrange, but the best such structure that was found misses being stable by 0.03 eV where it comes nearest: one O atom nearby moves 1.3 Å towards the site, and then has 1 O at 1.51 Å.", "Formation energy, not settled: 0.78 eV with the Fermi level in mid-gap (2.93 eV at the valence-band top and −3.68 eV at the conduction-band bottom), under the conditions of growth that favour the defect most, with a chemical potential, counted from the element at 0 K, of −5.87 eV for Sr, in equilibrium with O₂ gas at 1000 K and 1 bar and solid SrTa₂O₆ from the Materials Project. Under the conditions that favour it least, it costs 3.95 eV more. Where the energy is below zero, the defect would form until it had moved the Fermi level.", "At a charge of −1 the defect can capture an electron from the conduction-band bottom, which frees 3.80 eV. Its luminescence isn't settled, since its levels aren't, so these numbers are only for information. The atoms then move, by 3.8 amu^½ Å in mass-weighted distance, and give 1.33 eV to phonons, so the emission peaks at 2.47 eV. Of that relaxation, 0.42 eV is the correction for the cell's size, mostly for the ions' polarisation beyond it. The motion and its forces are only those within the cell. By the forces that set off that motion, the phonons' mean energy is 54 meV, and so the Huang–Rhys factor is 25. That makes the band 0.63 eV wide at half its height in the cold, and 0.72 eV at 300 K. The two states' parabolas cross 1.1 eV up, which is the classical barrier to capture without light. Any error in HSE06's gap passes into these energies."]}, "run_times": {"this_property": ["Our DFT code, r²SCAN single point (22 atoms, 40 k-points): 19 s on 4 vCPUs (AMD EPYC).", "Our DFT code, r²SCAN single point (22 atoms, 160 k-points): 15 s on 16 vCPUs (AMD EPYC).", "Our DFT code, HSE06 single point with band energies (22 atoms, 36 k-points, bands at 4 k-points): 2.0 min on 16 vCPUs (AMD EPYC).", "Our DFT code, r²SCAN single point with band energies (22 atoms, 100 k-points, bands at 4 k-points): 32 s on 4 vCPUs (AMD EPYC).", "Our DFT code, r²SCAN DFPT Γ-point phonons, permittivity and Born charges with their ground state (22 atoms, 40 k-points, further k-points of its own for the field's response): 89 s on 16 vCPUs (AMD EPYC).", "Our DFT code, r²SCAN DFPT Γ-point phonons with their ground state (22 atoms, 189 k-points): 2.6 min on 16 vCPUs (AMD EPYC).", "pydefect, finite-size charge corrections, 42 runs: 2 to 7 s each on 4 vCPUs, summing to 2.5 min.", "Its runs, timed or not, include those on the perfect crystal, and any on an element, but not those behind its hull of competing phases."]}}